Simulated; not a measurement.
{"material": "amorphous SiO₂/largely crystalline HfO₂ with an oxide layer of 75% Gd and 25% Li", "family": "dipole layers between amorphous silica and largely crystalline hafnia", "design": {"dopant": "Gd", "codopant": "Li", "share": 25}, "added_cations_1e14_per_cm2": {"Gd": 5.44, "Li": 1.81}, "method": "Learned potentials made this structure. NEP89 quenched the two films, and PET-MAD relaxed them, and then, with every mass set to 25 u, melted the middle of the stack at 5000 K, held it at 3200 K for 4.5 ps, cooled it to 1400 K in 9 ps and then to 100 K, and relaxed it. r²SCAN in VASP at 420 eV (PAW, Γ point, dipole correction) then relaxed it for up to 12 steps, towards 0.12 eV/Å. Atoms tagged 0 stayed where the potentials put them, and those tagged 2 moved as one body. A threshold shift is the vacuum step of a blank, which is the same stack with a layer of HfO₂, less this stack's. The learned potential is poor for open 4f shells, so it melted Y in place of Gd, and only the DFT relaxation tells the two apart. There Gd is trivalent, with its 4f electrons held in the core, so their levels are left out of the gap. Our DFT code has no PAW file of Eu, Gd or Yb with 4f in the core, so VASP calculated these cells. The undoped ones are our DFT code's.", "check_against_measurements": "This method missed its check: for six elements, differences between mean shifts were 0.32 V off, where 0.25 was allowed and predicting no change gives 0.44. That supports a large change's direction, and not its size. The other quantities are unchecked. Measured with Gd alone, in other stacks: about −0.35 V from a cap of unknown dose, though +0.11 V without the gate's silicon overlayer (Caraveo-Frescas et al., Applied Physics Letters, 2012). No measured shift was compared for Li.", "limits": "There is no silicon channel, gate metal or fixed charge, and the layer was put at the interface by hand. The potentials have no explicit long-range electrostatics. PET-MAD's energies favour large dipoles more than r²SCAN's do, so it probably exaggerates differences between layers. The slab's free faces can set its gap. The melt's height is fixed by an assumed volume for each oxide, which the added thickness mostly repeats.", "note": "This is one small glass. Its step scatters from glass to glass by 0.6 to 1.2 V, depending on the layer, so only the mean of many is a prediction. A state's shares are of its weight inside VASP's PAW spheres, and another division would give other shares.", "zero_of_the_shifts": "The blank only adds HfO₂ to HfO₂, which should shift nothing, yet its vacuum step lies 0.26 ± 0.05 V from that of the stack with no layer, for an unknown cause. So the zero of these shifts is unsure by about that much, and those from the blank were mostly more negative than the measured ones.", "threshold_shift_of_all_cells_V": {"mean": -0.629, "standard_error": 0.085, "cells": 126, "mean_from_the_stack_with_no_layer": -0.366}, "r2SCAN": {"vacuum_step_hafnia_less_silica_eV": 0.274, "slab_gap_eV": 3.804, "highest_filled_state_shares": {"Si": 0.0, "O": 0.88, "Hf": 0.04, "Gd": 0.08, "Li": 0.0}, "lowest_empty_state_shares": {"Si": 0.39, "O": 0.57, "Hf": 0.0, "Gd": 0.04, "Li": 0.01}, "threshold_shift_V": -2.139, "largest_force_left_eV_per_angstrom": 0.222, "dopants": {"Gd": {"effective_coordination_number": 5.4, "oxygen_bond_angstrom": 2.268, "share_of_its_oxygens_on_Si": 0.39, "share_of_its_oxygens_on_Hf": 0.52}, "Li": {"effective_coordination_number": 2.72, "oxygen_bond_angstrom": 1.915, "share_of_its_oxygens_on_Si": 1.0, "share_of_its_oxygens_on_Hf": 0.0}}, "Si_O_Si_bridges": 44, "oxygens_on_one_Si": 8, "O_O_bonds": 0}, "structure_from_the_learned_potentials": {"cell_angstrom": [10.5, 10.5, 29.0], "elements": "Si O O O O Si O Si O O O O O O O O Si O O O O Si Si O Si Si Si Si O O O O O O O O O Si O O O Si Si O O O Si O Si Si Si Si O O Si O O O O O O O Si Si O O Si Si O Si O O O O O O O Hf O O O O O O Hf Hf Hf Hf Hf Hf Hf O O Hf Hf Hf Hf Hf Hf Hf Hf Hf Hf O O O O O Hf O O O Hf O O Hf O O O O O O O O O O O O O Hf O O Hf O O O O O Hf O O O O O O Gd O Gd O Gd Li Gd O O O Gd Gd O O O Li O", "tags": "000001100110010111111111100010001000000110111110011101001001010011111110221112121112121112222121111112212212211121221112221222122211222211122112111111111111111111", "positions_angstrom": [[9.438, 1.567, 7.427], [3.667, 6.087, 7.587], [10.252, 8.343, 5.807], [7.912, 2.169, 7.58], [0.241, 3.894, 8.709], [0.663, 6.931, 11.668], [5.186, 5.385, 14.086], [0.986, 3.529, 7.335], [6.335, 0.138, 7.342], [6.735, 3.186, 11.307], [8.487, 10.412, 13.478], [3.45, 8.221, 9.11], [4.907, 9.695, 5.45], [1.695, 1.791, 10.846], [9.073, 8.654, 8.306], [0.038, 6.413, 13.092], [5.238, 6.888, 14.877], [5.439, 10.271, 13.965], [6.378, 6.136, 11.767], [0.895, 3.623, 14.569], [6.133, 0.632, 11.531], [6.197, 7.428, 10.846], [6.569, 5.667, 13.279], [4.19, 7.951, 14.328], [10.146, 4.957, 9.779], [6.342, 1.71, 7.697], [2.511, 9.424, 8.52], [1.383, 8.343, 6.01], [2.078, 7.582, 11.981], [2.467, 2.821, 7.458], [5.47, 8.047, 7.39], [5.261, 2.635, 6.881], [7.796, 4.607, 13.202], [9.355, 0.16, 6.647], [1.267, 4.969, 6.661], [10.402, 2.577, 6.571], [9.43, 6.233, 9.047], [3.481, 10.419, 5.862], [10.253, 1.352, 8.821], [1.65, 10.115, 9.674], [5.385, 6.717, 9.631], [2.72, 5.62, 6.34], [1.491, 2.14, 14.379], [9.085, 4.258, 10.806], [5.901, 1.868, 9.223], [5.362, 8.634, 11.593], [3.014, 1.584, 11.798], [7.583, 8.795, 6.062], [6.082, 9.27, 6.527], [5.756, 2.021, 10.799], [5.21, 10.109, 12.404], [9.081, 7.713, 9.618], [2.229, 6.995, 5.577], [10.059, 0.379, 11.281], [9.071, 9.065, 6.718], [2.196, 9.582, 5.292], [8.964, 2.382, 12.595], [1.453, 8.596, 7.616], [3.56, 4.339, 5.674], [7.628, 7.928, 10.314], [3.37, 10.364, 7.502], [10.175, 7.938, 10.801], [4.518, 7.212, 8.399], [3.714, 2.834, 6.361], [6.841, 7.055, 14.166], [0.816, 5.546, 10.747], [9.559, 0.852, 12.787], [8.145, 3.589, 11.948], [3.611, 0.022, 11.961], [0.6, 0.806, 10.125], [4.228, 2.428, 11.144], [3.457, 1.497, 5.431], [0.295, 9.724, 21.682], [3.799, 1.95, 21.89], [7.243, 6.01, 18.009], [2.033, 3.544, 19.989], [5.531, 0.568, 19.651], [7.298, 0.478, 23.271], [5.565, 3.277, 20.017], [7.294, 9.724, 21.684], [0.286, 3.38, 17.956], [8.625, 9.218, 16.01], [3.808, 3.256, 18.069], [5.546, 6.885, 23.702], [7.308, 4.646, 19.504], [3.797, 0.477, 23.269], [8.994, 1.933, 18.151], [7.312, 9.916, 19.554], [2.132, 7.576, 17.717], [2.046, 8.316, 22.166], [9.046, 3.069, 22.186], [9.044, 4.443, 23.655], [2.047, 1.628, 23.706], [8.904, 7.282, 18.106], [5.546, 8.315, 22.166], [0.293, 9.874, 19.563], [2.072, 2.018, 18.431], [5.569, 1.948, 18.139], [5.524, 7.202, 18.398], [3.944, 4.58, 19.591], [3.791, 9.91, 19.563], [7.295, 5.735, 23.281], [3.795, 5.735, 23.28], [4.021, 8.714, 17.906], [9.045, 6.884, 23.701], [5.544, 9.689, 23.633], [7.292, 3.202, 18.045], [2.044, 4.443, 23.655], [5.547, 3.067, 22.187], [3.599, 0.75, 17.948], [5.475, 8.557, 20.073], [2.06, 8.586, 19.87], [0.296, 5.734, 23.279], [9.044, 5.847, 19.645], [3.794, 4.475, 21.701], [0.297, 0.478, 23.269], [9.085, 8.553, 19.998], [9.164, 1.553, 16.181], [0.438, 0.801, 18.032], [0.295, 4.476, 21.7], [5.546, 4.443, 23.655], [7.296, 4.477, 21.7], [0.306, 8.875, 14.283], [0.296, 1.953, 21.891], [9.049, 9.688, 23.634], [2.045, 6.884, 23.7], [2.053, 1.378, 15.7], [3.796, 7.198, 21.884], [0.295, 7.198, 21.883], [9.046, 8.314, 22.166], [7.215, 8.47, 18.18], [9.065, 3.301, 19.995], [2.048, 3.067, 22.186], [9.047, 1.627, 23.708], [7.296, 7.198, 21.883], [7.298, 1.953, 21.892], [2.157, 9.021, 16.161], [5.609, 5.768, 19.87], [0.155, 4.619, 19.621], [5.549, 1.627, 23.708], [2.047, 9.69, 23.635], [0.198, 8.617, 17.914], [3.513, 6.252, 18.585], [3.791, 9.723, 21.681], [9.404, 6.479, 16.237], [3.89, 10.332, 15.896], [0.367, 1.103, 13.752], [0.184, 10.211, 16.01], [5.494, 1.306, 16.239], [0.438, 4.963, 16.322], [3.282, 8.617, 11.161], [7.425, 0.436, 15.486], [2.685, 2.18, 13.248], [2.071, 0.704, 19.943], [7.341, 0.676, 17.906], [2.009, 7.649, 14.289], [9.0, 7.833, 14.469], [2.0, 6.363, 16.046], [9.062, 0.566, 19.711], [0.766, 6.037, 18.362], [0.345, 4.539, 13.035], [5.306, 6.843, 16.429]]}, "structure_after_r2SCAN": {"cell_angstrom": [10.5, 10.5, 29.0], "elements": "Si O O O O Si O Si O O O O O O O O Si O O O O Si Si O Si Si Si Si O O O O O O O O O Si O O O Si Si O O O Si O Si Si Si Si O O Si O O O O O O O Si Si O O Si Si O Si O O O O O O O Hf O O O O O O Hf Hf Hf Hf Hf Hf Hf O O Hf Hf Hf Hf Hf Hf Hf Hf Hf Hf O O O O O Hf O O O Hf O O Hf O O O O O O O O O O O O O Hf O O Hf O O O O O Hf O O O O O O Gd O Gd O Gd Li Gd O O O Gd Gd O O O Li O", "tags": "000001100110010111111111100010001000000110111110011101001001010011111110221112121112121112222121111112212212211121221112221222122211222211122112111111111111111111", "positions_angstrom": [[9.438, 1.567, 7.427], [3.667, 6.087, 7.587], [10.252, 8.343, 5.807], [7.912, 2.169, 7.58], [0.241, 3.894, 8.709], [0.707, 6.885, 11.647], [5.12, 5.326, 13.943], [0.986, 3.529, 7.335], [6.335, 0.138, 7.342], [6.937, 2.973, 11.332], [8.506, 10.617, 13.384], [3.45, 8.221, 9.11], [4.907, 9.695, 5.45], [1.808, 1.792, 10.816], [9.073, 8.654, 8.306], [0.108, 6.261, 13.036], [5.272, 6.729, 14.897], [5.485, 10.226, 13.864], [6.493, 6.05, 11.705], [1.074, 3.535, 14.473], [6.194, 0.459, 11.372], [6.222, 7.347, 10.813], [6.558, 5.577, 13.229], [4.298, 7.922, 14.492], [10.169, 4.976, 9.764], [6.342, 1.71, 7.697], [2.511, 9.424, 8.52], [1.383, 8.343, 6.01], [2.118, 7.548, 11.943], [2.467, 2.821, 7.458], [5.47, 8.047, 7.39], [5.261, 2.635, 6.881], [7.777, 4.509, 13.22], [9.355, 0.16, 6.647], [1.267, 4.969, 6.661], [10.402, 2.577, 6.571], [9.43, 6.233, 9.047], [3.481, 10.419, 5.862], [10.253, 1.352, 8.821], [1.651, 10.123, 9.65], [5.381, 6.657, 9.606], [2.72, 5.62, 6.34], [1.654, 2.043, 14.398], [9.085, 4.339, 10.788], [5.89, 1.888, 9.206], [5.364, 8.501, 11.595], [3.122, 1.521, 11.777], [7.583, 8.795, 6.062], [6.082, 9.27, 6.527], [5.856, 1.926, 10.796], [5.262, 10.017, 12.319], [9.088, 7.708, 9.621], [2.229, 6.995, 5.577], [10.146, 0.416, 11.278], [9.071, 9.065, 6.718], [2.196, 9.582, 5.292], [9.352, 2.548, 12.581], [1.453, 8.596, 7.616], [3.56, 4.339, 5.674], [7.615, 7.921, 10.266], [3.37, 10.364, 7.502], [10.172, 7.899, 10.82], [4.518, 7.212, 8.399], [3.714, 2.834, 6.361], [6.843, 6.92, 14.163], [0.888, 5.549, 10.662], [9.712, 0.928, 12.787], [8.277, 3.572, 11.96], [3.68, -0.058, 11.825], [0.656, 0.842, 10.113], [4.364, 2.391, 11.213], [3.457, 1.497, 5.431], [0.463, 9.533, 21.586], [3.967, 1.76, 21.794], [7.434, 5.849, 17.986], [2.191, 3.364, 19.899], [5.686, 0.371, 19.586], [7.466, 0.287, 23.175], [5.717, 3.096, 19.939], [7.462, 9.533, 21.588], [0.452, 3.233, 17.9], [8.695, 9.188, 15.859], [3.964, 3.092, 18.004], [5.714, 6.694, 23.606], [7.456, 4.46, 19.448], [3.965, 0.286, 23.173], [9.141, 1.777, 18.135], [7.453, 9.736, 19.469], [2.259, 7.425, 17.694], [2.214, 8.124, 22.07], [9.215, 2.878, 22.09], [9.213, 4.252, 23.559], [2.216, 1.437, 23.61], [9.1, 7.08, 18.179], [5.714, 8.124, 22.07], [0.449, 9.729, 19.492], [2.229, 1.844, 18.335], [5.718, 1.796, 18.114], [5.695, 7.015, 18.337], [4.088, 4.41, 19.512], [3.954, 9.73, 19.482], [7.464, 5.544, 23.185], [3.964, 5.544, 23.184], [4.201, 8.538, 17.798], [9.214, 6.693, 23.605], [5.713, 9.498, 23.537], [7.44, 3.044, 17.995], [2.212, 4.252, 23.559], [5.715, 2.876, 22.091], [3.766, 0.583, 17.913], [5.633, 8.367, 19.98], [2.222, 8.408, 19.758], [0.464, 5.543, 23.183], [9.194, 5.629, 19.648], [3.962, 4.284, 21.605], [0.465, 0.287, 23.173], [9.249, 8.353, 19.935], [9.316, 1.52, 16.149], [0.558, 0.67, 18.002], [0.463, 4.285, 21.604], [5.714, 4.252, 23.559], [7.465, 4.286, 21.604], [0.352, 8.76, 14.176], [0.464, 1.762, 21.795], [9.217, 9.496, 23.538], [2.213, 6.693, 23.604], [2.166, 1.339, 15.767], [3.964, 7.008, 21.788], [0.463, 7.007, 21.787], [9.214, 8.123, 22.07], [7.397, 8.286, 18.104], [9.243, 3.104, 19.911], [2.216, 2.876, 22.09], [9.215, 1.436, 23.612], [7.464, 7.007, 21.787], [7.466, 1.762, 21.796], [2.231, 8.893, 16.131], [5.754, 5.572, 19.768], [0.323, 4.435, 19.559], [5.717, 1.436, 23.612], [2.215, 9.499, 23.538], [0.307, 8.482, 17.861], [3.624, 6.098, 18.562], [3.96, 9.532, 21.585], [9.559, 6.39, 16.229], [4.049, 10.141, 15.877], [0.53, 0.999, 13.765], [0.264, 10.092, 15.955], [5.602, 1.233, 16.204], [0.546, 4.791, 16.266], [3.311, 8.578, 11.126], [7.536, 0.461, 15.418], [2.85, 1.997, 13.277], [2.222, 0.515, 19.846], [7.488, 0.537, 17.862], [2.086, 7.537, 14.279], [9.056, 7.638, 14.488], [2.109, 6.229, 16.021], [9.204, 0.361, 19.652], [0.859, 5.927, 18.339], [0.462, 4.374, 12.927], [5.402, 6.456, 16.42]]}, "run_times": ["melt and quench of 2 cells with the learned potential PET-MAD, 64 runs (162 atoms): 2,185 to 7,418 s each on 4 vCPUs (AMD EPYC, Intel Xeon).", "r²SCAN relaxation in VASP, 126 runs (162 atoms): 1,263 to 5,955 s each on 16 vCPUs (AMD EPYC, Intel Xeon).", "HSE06 single point in VASP, 4 runs (162 atoms): 1,555 to 2,656 s each on 16 vCPUs (AMD EPYC)."]}